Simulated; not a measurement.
{"formula": "La2Rh6GeB", "space_group": "Pmmn", "property": "electric field gradients and quadrupole couplings", "method": {"name": "r²SCAN", "program": "dft", "known_error": "In our tests on 74 crystals, 83 quadrupole couplings of various elements lay typically 10% from the measured ones, and within 25% four times in five, though small ones can be far off."}, "notes": ["The gradients are for atoms at rest. Vzz is the tensor's principal value of largest size. A coupling is the size of eQVzz/h, for the isotope's tabulated quadrupole moment Q (Stone, IAEA, INDC(NDS)-0833, 2021). A site's number counts its element's sites in the structure's order."], "caution": "Some of these results are doubtful; see the notes after them.", "structure": {"origin_choice": 2, "cell": {"a": 6.517, "b": 8.667, "c": 6.083}, "sites": [["La", "4e", 0.25, 0.5048, 0.2355], ["Rh", "4e", 0.25, 0.5156, 0.7054], ["Rh", "4f", 0.0235, 0.25, 0.5041], ["Rh", "4f", 0.5447, 0.25, 0.0481], ["Ge", "2a", 0.25, 0.25, 0.8262], ["B", "2b", 0.25, 0.75, 0.667]], "relaxed_in": "r²SCAN", "starting_structure": "a calculated one from the Alexandria database"}, "values": {"sites": {"La": {"Vzz_1e21_V_per_m2": -3.94, "asymmetry": 0.86, "isotope": "139La", "quadrupole_coupling_size_MHz": 19.6, "highest_NQR_line_MHz": 3.87}, "Rh1": {"Vzz_1e21_V_per_m2": -4.91, "asymmetry": 0.73}, "Rh2": {"Vzz_1e21_V_per_m2": -2.79, "asymmetry": 0.42}, "Rh3": {"Vzz_1e21_V_per_m2": -4.34, "asymmetry": 0.35}, "Ge": {"Vzz_1e21_V_per_m2": 2.23, "asymmetry": 0.22, "isotope": "73Ge", "quadrupole_coupling_size_MHz": 10.6, "highest_NQR_line_MHz": 1.76}, "B": {"Vzz_1e21_V_per_m2": 0.31, "asymmetry": 0.6, "Vzz_axis": "along c", "isotope": "11B", "quadrupole_coupling_size_MHz": 0.301, "highest_NQR_line_MHz": 0.159}}}, "ground_state": {"method": "r²SCAN", "program": "dft", "energy_above_hull_meV_per_atom": 82, "magnetic_order": "none"}, "notes_on_the_results": {"notes": ["By Löwdin's projections, B's p orbital along the axis of Vzz holds 0.81 electrons, and the two across it 0.84 each on average. These counts move charge from anions to cations, so they compare only between sites with like neighbours, and to about 0.03 electron. In our tests an imbalance of under 0.2 electron followed the gradient poorly.", "At La, Rh1, Rh2, Rh3 and Ge, a coarser mesh of k-points may change the gradient by up to a quarter, or by 0.04 × 10²¹ V/m² where it is small.", "Where the asymmetry is near 1, Vzz's sign and axis say little."]}, "run_times": {"this_property": ["r²SCAN single point with electric field gradients, 2 runs (20 atoms): 13 s (240 k-points) and 21 s (560 k-points) on 16 vCPUs (AMD EPYC).", "r²SCAN single point (20 atoms, 240 k-points): 19 s on 16 vCPUs (AMD EPYC).", "Together these used 14 vCPU-minutes."]}}